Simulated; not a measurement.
{"material": "amorphous Hf₀.₇Si₀.₃O₂ on GaN", "family": "amorphous insulators on GaN and silicon carbide", "design": {"channel": "GaN", "host": "Hf", "guest": "Si", "share": 0.3, "nitrogen": 0}, "what": "one periodic stack of amorphous Hf₀.₇Si₀.₃O₂ and GaN(0001), with two interfaces", "formula": "Ga120Hf26H18N120O83Si11", "method": "Quenched from the melt with the learned potential PET-MAD, and partly relaxed in r²SCAN with the channel's inner planes held. The barriers use this stack's line-up, HSE06 edges for the channel, and dielectric-dependent PBE0 edges for the vibrating glass. The channel is two mirrored halves, whose backs are capped with hydrogen and face each other across a gap.", "check_against_measurements": {"summary": "Barriers for holes were compared with 18 photoemission values from three groups, mostly of simple oxides on GaN. A change of insulator within one group's values was 0.63 eV off, against 1.03 eV for predicting no change, but among the metal oxides alone it was hardly better than predicting no change. Barriers for electrons failed the same check (1.6 eV off, no better than no change), and oxynitrides, the interface's own dipole and the other properties are unchecked.", "properties": {"barrier for holes": {"bar": "missed, with an error in a change of 0.63 eV, where 0.5 was allowed and predicting no change gives 1.03", "least_change_taken_as_resolved": "0.65 eV"}}, "failed": {"barrier for electrons": "an error in a change of 1.63 eV, against a bar of 0.50 and 1.60 for predicting no change"}}, "caveats": ["The hybrid's gaps of these glasses can miss those of real films by about 2 eV either way. Silica's is 9.9 eV against a measured 8.9 (Afanas'ev and Stesmans, 2000), and MgO's barriers on GaN are 2.3 eV for holes and 0.1 for electrons, against a measured 1.2 and 2.8 (Supardan and colleagues, 2019)."], "caution": "Some of these results are doubtful; see the notes after them.", "against_photoemission": "This very pair wasn't compared. In the check's HfO₂ on GaN, the barrier for holes is 0.31 eV above the median of 2 series of measurements (whose values span 1.3 eV). This design may miss by another amount.", "quench_ps": 13.8, "barriers_ev": {"electrons": 2.462, "holes": 1.286}, "r2scan_gap_at_one_k_point_ev": 2.337, "largest_force_left_ev_angstrom": 0.041, "structure_from_learned_potential": {"lattice_angstrom": [[9.567, 5.524, 0.0], [-9.567, 5.524, 0.0], [0.0, 0.0, 46.123]], "sites_fractional": [["Ga", 0.9985, 0.5034, 0.6089], ["Ga", 0.1564, 0.8318, 0.6098], ["Ga", 0.0001, 0.0047, 0.6083], ["Ga", 0.1646, 0.3323, 0.6042], ["Ga", 0.3323, 0.6608, 0.6098], ["Ga", 0.3339, 0.167, 0.6089], ["Ga", 0.4984, 0.4972, 0.6052], ["Ga", 0.6689, 0.8352, 0.6054], ["Ga", 0.4916, 0.9902, 0.6107], ["Ga", 0.6723, 0.3361, 0.6117], ["Ga", 0.8267, 0.666, 0.6084], ["Ga", 0.8286, 0.1662, 0.6067], ["N", 0.1692, 0.6695, 0.5963], ["N", 0.3289, 0.9966, 0.5957], ["N", 0.1684, 0.1656, 0.5933], ["N", 0.3318, 0.5009, 0.5924], ["N", 0.4971, 0.8291, 0.5953], ["N", 0.5034, 0.3299, 0.5952], ["N", 0.6637, 0.6664, 0.5931], ["N", 0.8337, 0.0017, 0.593], ["N", 0.6567, 0.1621, 0.5958], ["N", 0.8318, 0.5026, 0.5945], ["N", 0.9926, 0.8334, 0.5947], ["N", 0.9966, 0.3352, 0.5943], ["Ga", 0.1674, 0.6674, 0.553], ["Ga", 0.3329, 0.9994, 0.5529], ["Ga", 0.1672, 0.1657, 0.5515], ["Ga", 0.3336, 0.5012, 0.551], ["Ga", 0.499, 0.833, 0.5523], ["Ga", 0.5009, 0.3317, 0.5525], ["Ga", 0.667, 0.6667, 0.5512], ["Ga", 0.8342, 0.0006, 0.5513], ["Ga", 0.6641, 0.1661, 0.553], ["Ga", 0.8325, 0.5, 0.5524], ["Ga", 0.999, 0.8333, 0.5524], ["Ga", 0.999, 0.3339, 0.5518], ["N", 0.0, 0.5, 0.5381], ["N", 0.1667, 0.8333, 0.5381], ["N", 0.0, 0.0, 0.5381], ["N", 0.1667, 0.3333, 0.5381], ["N", 0.3333, 0.6667, 0.5381], ["N", 0.3333, 0.1667, 0.5381], ["N", 0.5, 0.5, 0.5381], ["N", 0.6667, 0.8333, 0.5381], ["N", 0.5, 0.0, 0.5381], ["N", 0.6667, 0.3333, 0.5381], ["N", 0.8333, 0.6667, 0.5381], ["N", 0.8333, 0.1667, 0.5381], ["Ga", 0.0, 0.5, 0.4957], ["Ga", 0.1667, 0.8333, 0.4957], ["Ga", 0.0, 0.0, 0.4957], ["Ga", 0.1667, 0.3333, 0.4957], ["Ga", 0.3333, 0.6667, 0.4957], ["Ga", 0.3333, 0.1667, 0.4957], ["Ga", 0.5, 0.5, 0.4957], ["Ga", 0.6667, 0.8333, 0.4957], ["Ga", 0.5, 0.0, 0.4957], ["Ga", 0.6667, 0.3333, 0.4957], ["Ga", 0.8333, 0.6667, 0.4957], ["Ga", 0.8333, 0.1667, 0.4957], ["N", 0.1667, 0.6667, 0.4818], ["N", 0.3333, 1.0, 0.4818], ["N", 0.1667, 0.1667, 0.4818], ["N", 0.3333, 0.5, 0.4818], ["N", 0.5, 0.8333, 0.4818], ["N", 0.5, 0.3333, 0.4818], ["N", 0.6667, 0.6667, 0.4818], ["N", 0.8333, 1.0, 0.4818], ["N", 0.6667, 0.1667, 0.4818], ["N", 0.8333, 0.5, 0.4818], ["N", 0.0, 0.8333, 0.4818], ["N", 1.0, 0.3333, 0.4818], ["Ga", 0.1667, 0.6667, 0.4394], ["Ga", 0.3333, 1.0, 0.4394], ["Ga", 0.1667, 0.1667, 0.4394], ["Ga", 0.3333, 0.5, 0.4394], ["Ga", 0.5, 0.8333, 0.4394], ["Ga", 0.5, 0.3333, 0.4394], ["Ga", 0.6667, 0.6667, 0.4394], ["Ga", 0.8333, 1.0, 0.4394], ["Ga", 0.6667, 0.1667, 0.4394], ["Ga", 0.8333, 0.5, 0.4394], ["Ga", 0.0, 0.8333, 0.4394], ["Ga", 1.0, 0.3333, 0.4394], ["N", 0.0, 0.5, 0.4255], ["N", 0.1667, 0.8333, 0.4255], ["N", 0.0, 0.0, 0.4255], ["N", 0.1667, 0.3333, 0.4255], ["N", 0.3333, 0.6667, 0.4255], ["N", 0.3333, 0.1667, 0.4255], ["N", 0.5, 0.5, 0.4255], ["N", 0.6667, 0.8333, 0.4255], ["N", 0.5, 0.0, 0.4255], ["N", 0.6667, 0.3333, 0.4255], ["N", 0.8333, 0.6667, 0.4255], ["N", 0.8333, 0.1667, 0.4255], ["Ga", 0.0, 0.5, 0.3831], ["Ga", 0.1667, 0.8333, 0.3831], ["Ga", 0.0, 0.0, 0.3831], ["Ga", 0.1667, 0.3333, 0.3831], ["Ga", 0.3333, 0.6667, 0.3831], ["Ga", 0.3333, 0.1667, 0.3831], ["Ga", 0.5, 0.5, 0.3831], ["Ga", 0.6667, 0.8333, 0.3831], ["Ga", 0.5, 0.0, 0.3831], ["Ga", 0.6667, 0.3333, 0.3831], ["Ga", 0.8333, 0.6667, 0.3831], ["Ga", 0.8333, 0.1667, 0.3831], ["N", 0.1667, 0.6667, 0.3692], ["N", 0.3333, 1.0, 0.3692], ["N", 0.1667, 0.1667, 0.3692], ["N", 0.3333, 0.5, 0.3692], ["N", 0.5, 0.8333, 0.3692], ["N", 0.5, 0.3333, 0.3692], ["N", 0.6667, 0.6667, 0.3692], ["N", 0.8333, 1.0, 0.3692], ["N", 0.6667, 0.1667, 0.3692], ["N", 0.8333, 0.5, 0.3692], ["N", 0.0, 0.8333, 0.3692], ["N", 1.0, 0.3333, 0.3692], ["H", 0.3333, 1.0, 0.3471], ["H", 0.1667, 0.1667, 0.3471], ["H", 0.3333, 0.5, 0.3471], ["H", 0.5, 0.8333, 0.3471], ["H", 0.6667, 0.6667, 0.3471], ["H", 0.6667, 0.1667, 0.3471], ["H", 0.8333, 0.5, 0.3471], ["H", 0.0, 0.8333, 0.3471], ["H", 1.0, 0.3333, 0.3471], ["Ga", 0.0043, 0.4943, 0.9957], ["Ga", 0.1644, 0.8308, 0.0026], ["Ga", 0.9972, 0.997, 0.0041], ["Ga", 0.16, 0.323, 0.998], ["Ga", 0.3335, 0.6644, 0.001], ["Ga", 0.3357, 0.1669, 0.0006], ["Ga", 0.5023, 0.5013, 0.9999], ["Ga", 0.671, 0.8332, 0.0036], ["Ga", 0.4979, 0.9964, 0.9978], ["Ga", 0.6627, 0.3319, 0.0003], ["Ga", 0.8334, 0.6623, 0.9984], ["Ga", 0.8298, 0.1629, 0.0015], ["N", 0.1654, 0.6631, 0.0132], ["N", 0.3336, 0.9984, 0.014], ["N", 0.1684, 0.1639, 0.0144], ["N", 0.3298, 0.4941, 0.0124], ["N", 0.5004, 0.8332, 0.014], ["N", 0.4978, 0.3341, 0.0144], ["N", 0.6697, 0.6639, 0.0148], ["N", 0.8337, 0.9999, 0.0165], ["N", 0.6608, 0.1641, 0.0132], ["N", 0.8368, 0.4957, 0.0119], ["N", 0.9961, 0.827, 0.0146], ["N", 0.9987, 0.33, 0.0135], ["Ga", 0.1657, 0.665, 0.056], ["Ga", 0.3343, 0.0004, 0.0563], ["Ga", 0.1677, 0.1675, 0.0565], ["Ga", 0.3327, 0.4986, 0.0556], ["Ga", 0.4998, 0.8341, 0.0564], ["Ga", 0.4999, 0.3336, 0.0565], ["Ga", 0.6675, 0.6657, 0.0566], ["Ga", 0.8334, 0.0006, 0.0578], ["Ga", 0.6654, 0.1661, 0.0559], ["Ga", 0.8348, 0.4996, 0.055], ["Ga", 0.9987, 0.8315, 0.0568], ["Ga", 0.0004, 0.3337, 0.0556], ["N", 0.0, 0.5, 0.0702], ["N", 0.1667, 0.8333, 0.0702], ["N", 0.0, 0.0, 0.0702], ["N", 0.1667, 0.3333, 0.0702], ["N", 0.3333, 0.6667, 0.0702], ["N", 0.3333, 0.1667, 0.0702], ["N", 0.5, 0.5, 0.0702], ["N", 0.6667, 0.8333, 0.0702], ["N", 0.5, 0.0, 0.0702], ["N", 0.6667, 0.3333, 0.0702], ["N", 0.8333, 0.6667, 0.0702], ["N", 0.8333, 0.1667, 0.0702], ["Ga", 0.0, 0.5, 0.1126], ["Ga", 0.1667, 0.8333, 0.1126], ["Ga", 0.0, 0.0, 0.1126], ["Ga", 0.1667, 0.3333, 0.1126], ["Ga", 0.3333, 0.6667, 0.1126], ["Ga", 0.3333, 0.1667, 0.1126], ["Ga", 0.5, 0.5, 0.1126], ["Ga", 0.6667, 0.8333, 0.1126], ["Ga", 0.5, 0.0, 0.1126], ["Ga", 0.6667, 0.3333, 0.1126], ["Ga", 0.8333, 0.6667, 0.1126], ["Ga", 0.8333, 0.1667, 0.1126], ["N", 0.1667, 0.6667, 0.1265], ["N", 0.3333, 1.0, 0.1265], ["N", 0.1667, 0.1667, 0.1265], ["N", 0.3333, 0.5, 0.1265], ["N", 0.5, 0.8333, 0.1265], ["N", 0.5, 0.3333, 0.1265], ["N", 0.6667, 0.6667, 0.1265], ["N", 0.8333, 1.0, 0.1265], ["N", 0.6667, 0.1667, 0.1265], ["N", 0.8333, 0.5, 0.1265], ["N", 0.0, 0.8333, 0.1265], ["N", 1.0, 0.3333, 0.1265], ["Ga", 0.1667, 0.6667, 0.1689], ["Ga", 0.3333, 1.0, 0.1689], ["Ga", 0.1667, 0.1667, 0.1689], ["Ga", 0.3333, 0.5, 0.1689], ["Ga", 0.5, 0.8333, 0.1689], ["Ga", 0.5, 0.3333, 0.1689], ["Ga", 0.6667, 0.6667, 0.1689], ["Ga", 0.8333, 1.0, 0.1689], ["Ga", 0.6667, 0.1667, 0.1689], ["Ga", 0.8333, 0.5, 0.1689], ["Ga", 0.0, 0.8333, 0.1689], ["Ga", 1.0, 0.3333, 0.1689], ["N", 0.0, 0.5, 0.1828], ["N", 0.1667, 0.8333, 0.1828], ["N", 0.0, 0.0, 0.1828], ["N", 0.1667, 0.3333, 0.1828], ["N", 0.3333, 0.6667, 0.1828], ["N", 0.3333, 0.1667, 0.1828], ["N", 0.5, 0.5, 0.1828], ["N", 0.6667, 0.8333, 0.1828], ["N", 0.5, 0.0, 0.1828], ["N", 0.6667, 0.3333, 0.1828], ["N", 0.8333, 0.6667, 0.1828], ["N", 0.8333, 0.1667, 0.1828], ["Ga", 0.0, 0.5, 0.2252], ["Ga", 0.1667, 0.8333, 0.2252], ["Ga", 0.0, 0.0, 0.2252], ["Ga", 0.1667, 0.3333, 0.2252], ["Ga", 0.3333, 0.6667, 0.2252], ["Ga", 0.3333, 0.1667, 0.2252], ["Ga", 0.5, 0.5, 0.2252], ["Ga", 0.6667, 0.8333, 0.2252], ["Ga", 0.5, 0.0, 0.2252], ["Ga", 0.6667, 0.3333, 0.2252], ["Ga", 0.8333, 0.6667, 0.2252], ["Ga", 0.8333, 0.1667, 0.2252], ["N", 0.1667, 0.6667, 0.2391], ["N", 0.3333, 1.0, 0.2391], ["N", 0.1667, 0.1667, 0.2391], ["N", 0.3333, 0.5, 0.2391], ["N", 0.5, 0.8333, 0.2391], ["N", 0.5, 0.3333, 0.2391], ["N", 0.6667, 0.6667, 0.2391], ["N", 0.8333, 1.0, 0.2391], ["N", 0.6667, 0.1667, 0.2391], ["N", 0.8333, 0.5, 0.2391], ["N", 0.0, 0.8333, 0.2391], ["N", 1.0, 0.3333, 0.2391], ["H", 0.3333, 1.0, 0.2612], ["H", 0.1667, 0.1667, 0.2612], ["H", 0.3333, 0.5, 0.2612], ["H", 0.5, 0.8333, 0.2612], ["H", 0.6667, 0.6667, 0.2612], ["H", 0.6667, 0.1667, 0.2612], ["H", 0.8333, 0.5, 0.2612], ["H", 0.0, 0.8333, 0.2612], ["H", 1.0, 0.3333, 0.2612], ["Si", 0.3577, 0.5362, 0.8116], ["Hf", 0.2474, 0.7994, 0.734], ["Hf", 0.5766, 0.8972, 0.8794], ["O", 0.5325, 0.5361, 0.9601], ["O", 0.4245, 0.7733, 0.9095], ["Hf", 0.3052, 0.9766, 0.6726], ["O", 0.273, 0.1963, 0.8548], ["O", 0.7526, 0.2897, 0.8445], ["Hf", 0.1753, 0.1841, 0.6739], ["O", 0.2388, 0.4083, 0.9039], ["O", 0.1526, 0.011, 0.6941], ["O", 0.9764, 0.4375, 0.8906], ["O", 0.6441, 0.9763, 0.6936], ["O", 0.4155, 0.2337, 0.9005], ["O", 0.3806, 0.7425, 0.7171], ["O", 0.0462, 0.4882, 0.9571], ["O", 0.9306, 0.9762, 0.7609], ["O", 0.6131, 0.9647, 0.7579], ["O", 0.5874, 0.1889, 0.7745], ["O", 0.1617, 0.6442, 0.7612], ["O", 0.5722, 0.0862, 0.8952], ["Si", 0.2959, 0.7413, 0.8388], ["O", 0.4991, 0.5647, 0.7955], ["O", 0.6663, 0.4471, 0.8038], ["O", 0.5742, 0.6721, 0.6865], ["O", 0.019, 0.9725, 0.9102], ["O", 0.1722, 0.0712, 0.7969], ["O", 0.4062, 0.8801, 0.8563], ["O", 0.3983, 0.3034, 0.7888], ["O", 0.7634, 0.0591, 0.864], ["O", 0.8834, 0.2478, 0.7874], ["Hf", 0.7447, 0.4582, 0.7309], ["Si", 0.0197, 0.6662, 0.8204], ["O", 0.7866, 0.6682, 0.8917], ["Si", 0.7141, 0.7342, 0.6671], ["O", 0.9064, 0.1918, 0.9116], ["Hf", 0.2888, 0.8016, 0.9342], ["Hf", 0.0536, 0.4509, 0.773], ["O", 0.347, 0.621, 0.6517], ["Hf", 0.9764, 0.8388, 0.8778], ["O", 0.007, 0.1702, 0.8337], ["Si", 0.8643, 0.447, 0.6689], ["O", 0.7949, 0.6727, 0.6483], ["O", 0.2028, 0.3458, 0.6431], ["Hf", 0.5069, 0.1636, 0.9312], ["O", 0.9681, 0.5075, 0.8102], ["Hf", 0.392, 0.1156, 0.7893], ["O", 0.9813, 0.6494, 0.8565], ["O", 0.1598, 0.8415, 0.9616], ["O", 0.3183, 0.4353, 0.8401], ["Hf", 0.8495, 0.0153, 0.9383], ["O", 0.2636, 0.9478, 0.7638], ["O", 0.3755, 0.6869, 0.8179], ["Hf", 0.3567, 0.0649, 0.8685], ["Hf", 0.0473, 0.8968, 0.7714], ["Hf", 0.1582, 0.0029, 0.9421], ["O", 0.3577, 0.6891, 0.9606], ["Hf", 0.3668, 0.3723, 0.88], ["O", 0.8599, 0.439, 0.7596], ["Hf", 0.7798, 0.2544, 0.8844], ["O", 0.5439, 0.5702, 0.9089], ["O", 0.1816, 0.7786, 0.6927], ["O", 0.6957, 0.3465, 0.9105], ["O", 0.6881, 0.8798, 0.9132], ["O", 0.6162, 0.3283, 0.9608], ["Hf", 0.4782, 0.7882, 0.6817], ["Hf", 0.678, 0.5026, 0.9347], ["Hf", 0.0737, 0.3658, 0.9288], ["O", 0.8033, 0.1259, 0.9631], ["O", 0.6878, 0.8369, 0.9639], ["Hf", 0.8045, 0.0493, 0.7722], ["O", 0.487, 0.4889, 0.6443], ["O", 0.996, 0.5323, 0.6477], ["O", 0.4346, 0.1043, 0.829], ["O", 0.7211, 0.3609, 0.6507], ["O", 0.765, 0.9707, 0.8117], ["Si", 0.9589, 0.2826, 0.7135], ["O", 0.1894, 0.7637, 0.8186], ["O", 0.2114, 0.4246, 0.794], ["O", 0.6022, 0.7421, 0.8634], ["O", 0.0054, 0.1861, 0.6941], ["O", 0.6415, 0.2756, 0.7155], ["O", 0.3113, 0.3803, 0.6891], ["O", 0.3327, 0.1557, 0.9594], ["O", 0.8254, 0.6334, 0.9584], ["Si", 0.5479, 0.4547, 0.7848], ["O", 0.32, 0.149, 0.6499], ["Si", 0.0665, 0.5967, 0.8797], ["O", 0.4696, 0.9901, 0.957], ["Hf", 0.7561, 0.3298, 0.8024], ["O", 0.8085, 0.1479, 0.6455], ["O", 0.5584, 0.4816, 0.8611], ["Hf", 0.6051, 0.0854, 0.7273], ["O", 0.3073, 0.9805, 0.9151], ["O", 0.8232, 0.1617, 0.7304], ["O", 0.1234, 0.8551, 0.6482], ["O", 0.9611, 0.75, 0.8022], ["O", 0.8443, 0.8465, 0.6881], ["Hf", 0.8312, 0.0333, 0.6724], ["Hf", 0.5295, 0.7073, 0.9387], ["O", 0.1195, 0.703, 0.9069], ["Si", 0.3479, 0.4708, 0.6596], ["O", 0.0047, 0.0542, 0.6471], ["Hf", 0.1944, 0.237, 0.8189], ["O", 0.9049, 0.3585, 0.6914], ["O", 0.6887, 0.8458, 0.6465], ["O", 0.8597, 0.5632, 0.6931], ["O", 0.4079, 0.9987, 0.7109], ["O", 0.0779, 0.3786, 0.7355], ["O", 0.6057, 0.4873, 0.7518], ["O", 0.1991, 0.6152, 0.8611], ["O", 0.4336, 0.9232, 0.65], ["O", 0.1275, 0.2789, 0.9592], ["Hf", 0.0022, 0.7893, 0.6892], ["O", 0.0257, 0.7882, 0.7333], ["Si", 0.6347, 0.628, 0.8775], ["Si", 0.8579, 0.0297, 0.8403], ["O", 0.8952, 0.9142, 0.8525], ["O", 0.9896, 0.9851, 0.9639], ["O", 0.1673, 0.9202, 0.8633]]}, "structure_after_r2scan": {"lattice_angstrom": [[9.567, 5.524, 0.0], [-9.567, 5.524, 0.0], [0.0, 0.0, 46.123]], "sites_fractional": [["Ga", 0.9999, 0.5048, 0.6088], ["Ga", 0.1578, 0.8324, 0.6096], ["Ga", 0.002, 0.0055, 0.6084], ["Ga", 0.1666, 0.3332, 0.6044], ["Ga", 0.3342, 0.6615, 0.6097], ["Ga", 0.3357, 0.1676, 0.6086], ["Ga", 0.5006, 0.498, 0.605], ["Ga", 0.6711, 0.8359, 0.6054], ["Ga", 0.4935, 0.9907, 0.6104], ["Ga", 0.6739, 0.337, 0.6116], ["Ga", 0.8285, 0.6666, 0.6084], ["Ga", 0.8303, 0.1668, 0.607], ["N", 0.171, 0.6703, 0.5962], ["N", 0.3305, 0.9969, 0.5955], ["N", 0.1701, 0.1666, 0.5933], ["N", 0.3337, 0.5016, 0.5924], ["N", 0.4991, 0.8295, 0.5952], ["N", 0.505, 0.3307, 0.595], ["N", 0.6657, 0.6672, 0.593], ["N", 0.8357, 0.003, 0.593], ["N", 0.6587, 0.1631, 0.5959], ["N", 0.833, 0.5031, 0.5943], ["N", 0.9942, 0.8341, 0.5946], ["N", 0.9985, 0.3364, 0.5946], ["Ga", 0.1677, 0.6675, 0.5529], ["Ga", 0.333, 0.9995, 0.5529], ["Ga", 0.1673, 0.1658, 0.5515], ["Ga", 0.3337, 0.5013, 0.551], ["Ga", 0.4992, 0.8329, 0.5523], ["Ga", 0.5012, 0.3319, 0.5525], ["Ga", 0.6673, 0.6669, 0.5513], ["Ga", 0.8345, 0.0008, 0.5514], ["Ga", 0.6644, 0.1663, 0.553], ["Ga", 0.8326, 0.5001, 0.5524], ["Ga", 0.999, 0.8334, 0.5523], ["Ga", 0.9993, 0.3341, 0.552], ["N", 0.0, 0.5, 0.5381], ["N", 0.1667, 0.8333, 0.5381], ["N", 0.0, 0.0, 0.5381], ["N", 0.1667, 0.3333, 0.5381], ["N", 0.3333, 0.6667, 0.5381], ["N", 0.3333, 0.1667, 0.5381], ["N", 0.5, 0.5, 0.5381], ["N", 0.6667, 0.8333, 0.5381], ["N", 0.5, 0.0, 0.5381], ["N", 0.6667, 0.3333, 0.5381], ["N", 0.8333, 0.6667, 0.5381], ["N", 0.8333, 0.1667, 0.5381], ["Ga", 0.0, 0.5, 0.4957], ["Ga", 0.1667, 0.8333, 0.4957], ["Ga", 0.0, 0.0, 0.4957], ["Ga", 0.1667, 0.3333, 0.4957], ["Ga", 0.3333, 0.6667, 0.4957], ["Ga", 0.3333, 0.1667, 0.4957], ["Ga", 0.5, 0.5, 0.4957], ["Ga", 0.6667, 0.8333, 0.4957], ["Ga", 0.5, 0.0, 0.4957], ["Ga", 0.6667, 0.3333, 0.4957], ["Ga", 0.8333, 0.6667, 0.4957], ["Ga", 0.8333, 0.1667, 0.4957], ["N", 0.1667, 0.6667, 0.4818], ["N", 0.3333, 1.0, 0.4818], ["N", 0.1667, 0.1667, 0.4818], ["N", 0.3333, 0.5, 0.4818], ["N", 0.5, 0.8333, 0.4818], ["N", 0.5, 0.3333, 0.4818], ["N", 0.6667, 0.6667, 0.4818], ["N", 0.8333, 1.0, 0.4818], ["N", 0.6667, 0.1667, 0.4818], ["N", 0.8333, 0.5, 0.4818], ["N", 0.0, 0.8333, 0.4818], ["N", 1.0, 0.3333, 0.4818], ["Ga", 0.1667, 0.6667, 0.4394], ["Ga", 0.3333, 1.0, 0.4394], ["Ga", 0.1667, 0.1667, 0.4394], ["Ga", 0.3333, 0.5, 0.4394], ["Ga", 0.5, 0.8333, 0.4394], ["Ga", 0.5, 0.3333, 0.4394], ["Ga", 0.6667, 0.6667, 0.4394], ["Ga", 0.8333, 1.0, 0.4394], ["Ga", 0.6667, 0.1667, 0.4394], ["Ga", 0.8333, 0.5, 0.4394], ["Ga", 0.0, 0.8333, 0.4394], ["Ga", 1.0, 0.3333, 0.4394], ["N", 0.0, 0.5, 0.4255], ["N", 0.1667, 0.8333, 0.4255], ["N", 0.0, 0.0, 0.4255], ["N", 0.1667, 0.3333, 0.4255], ["N", 0.3333, 0.6667, 0.4255], ["N", 0.3333, 0.1667, 0.4255], ["N", 0.5, 0.5, 0.4255], ["N", 0.6667, 0.8333, 0.4255], ["N", 0.5, 0.0, 0.4255], ["N", 0.6667, 0.3333, 0.4255], ["N", 0.8333, 0.6667, 0.4255], ["N", 0.8333, 0.1667, 0.4255], ["Ga", 0.0, 0.5, 0.3831], ["Ga", 0.1667, 0.8333, 0.3831], ["Ga", 0.0, 0.0, 0.3831], ["Ga", 0.1667, 0.3333, 0.3831], ["Ga", 0.3333, 0.6667, 0.3831], ["Ga", 0.3333, 0.1667, 0.3831], ["Ga", 0.5, 0.5, 0.3831], ["Ga", 0.6667, 0.8333, 0.3831], ["Ga", 0.5, 0.0, 0.3831], ["Ga", 0.6667, 0.3333, 0.3831], ["Ga", 0.8333, 0.6667, 0.3831], ["Ga", 0.8333, 0.1667, 0.3831], ["N", 0.1667, 0.6667, 0.3692], ["N", 0.3333, 1.0, 0.3692], ["N", 0.1667, 0.1667, 0.3692], ["N", 0.3333, 0.5, 0.3692], ["N", 0.5, 0.8333, 0.3692], ["N", 0.5, 0.3333, 0.3692], ["N", 0.6667, 0.6667, 0.3692], ["N", 0.8333, 1.0, 0.3692], ["N", 0.6667, 0.1667, 0.3692], ["N", 0.8333, 0.5, 0.3692], ["N", 0.0, 0.8333, 0.3692], ["N", 1.0, 0.3333, 0.3692], ["H", 0.3333, 1.0, 0.3471], ["H", 0.1667, 0.1667, 0.3471], ["H", 0.3333, 0.5, 0.3471], ["H", 0.5, 0.8333, 0.3471], ["H", 0.6667, 0.6667, 0.3471], ["H", 0.6667, 0.1667, 0.3471], ["H", 0.8333, 0.5, 0.3471], ["H", 0.0, 0.8333, 0.3471], ["H", 1.0, 0.3333, 0.3471], ["Ga", 0.0061, 0.4977, 0.9959], ["Ga", 0.166, 0.8341, 0.002], ["Ga", 0.9989, 0.9996, 0.0038], ["Ga", 0.161, 0.3258, 0.998], ["Ga", 0.335, 0.6675, 0.0006], ["Ga", 0.3368, 0.1698, 0.0005], ["Ga", 0.5031, 0.504, 0.9995], ["Ga", 0.6726, 0.8358, 0.0034], ["Ga", 0.4995, 0.9999, 0.9978], ["Ga", 0.6641, 0.3347, 0.0003], ["Ga", 0.8341, 0.6643, 0.9987], ["Ga", 0.8309, 0.1657, 0.0015], ["N", 0.1673, 0.6667, 0.0131], ["N", 0.335, 0.0012, 0.014], ["N", 0.1695, 0.1667, 0.0144], ["N", 0.3309, 0.4971, 0.0122], ["N", 0.5022, 0.8361, 0.0139], ["N", 0.4992, 0.337, 0.0143], ["N", 0.6704, 0.6661, 0.0148], ["N", 0.8355, 0.0025, 0.0164], ["N", 0.6621, 0.1668, 0.0134], ["N", 0.838, 0.498, 0.0121], ["N", 0.9976, 0.8296, 0.0144], ["N", 1.0, 0.3327, 0.0136], ["Ga", 0.166, 0.6656, 0.0558], ["Ga", 0.3343, 0.0006, 0.0561], ["Ga", 0.1679, 0.1679, 0.0564], ["Ga", 0.3327, 0.4989, 0.0554], ["Ga", 0.5, 0.8345, 0.0562], ["Ga", 0.4998, 0.3341, 0.0563], ["Ga", 0.6675, 0.6659, 0.0565], ["Ga", 0.8336, 0.0007, 0.0577], ["Ga", 0.6654, 0.1664, 0.0559], ["Ga", 0.8349, 0.4998, 0.0551], ["Ga", 0.9989, 0.8319, 0.0566], ["Ga", 0.0005, 0.334, 0.0556], ["N", 0.0, 0.5, 0.0702], ["N", 0.1667, 0.8333, 0.0702], ["N", 0.0, 0.0, 0.0702], ["N", 0.1667, 0.3333, 0.0702], ["N", 0.3333, 0.6667, 0.0702], ["N", 0.3333, 0.1667, 0.0702], ["N", 0.5, 0.5, 0.0702], ["N", 0.6667, 0.8333, 0.0702], ["N", 0.5, 0.0, 0.0702], ["N", 0.6667, 0.3333, 0.0702], ["N", 0.8333, 0.6667, 0.0702], ["N", 0.8333, 0.1667, 0.0702], ["Ga", 0.0, 0.5, 0.1126], ["Ga", 0.1667, 0.8333, 0.1126], ["Ga", 0.0, 0.0, 0.1126], ["Ga", 0.1667, 0.3333, 0.1126], ["Ga", 0.3333, 0.6667, 0.1126], ["Ga", 0.3333, 0.1667, 0.1126], ["Ga", 0.5, 0.5, 0.1126], ["Ga", 0.6667, 0.8333, 0.1126], ["Ga", 0.5, 0.0, 0.1126], ["Ga", 0.6667, 0.3333, 0.1126], ["Ga", 0.8333, 0.6667, 0.1126], ["Ga", 0.8333, 0.1667, 0.1126], ["N", 0.1667, 0.6667, 0.1265], ["N", 0.3333, 1.0, 0.1265], ["N", 0.1667, 0.1667, 0.1265], ["N", 0.3333, 0.5, 0.1265], ["N", 0.5, 0.8333, 0.1265], ["N", 0.5, 0.3333, 0.1265], ["N", 0.6667, 0.6667, 0.1265], ["N", 0.8333, 1.0, 0.1265], ["N", 0.6667, 0.1667, 0.1265], ["N", 0.8333, 0.5, 0.1265], ["N", 0.0, 0.8333, 0.1265], ["N", 1.0, 0.3333, 0.1265], ["Ga", 0.1667, 0.6667, 0.1689], ["Ga", 0.3333, 1.0, 0.1689], ["Ga", 0.1667, 0.1667, 0.1689], ["Ga", 0.3333, 0.5, 0.1689], ["Ga", 0.5, 0.8333, 0.1689], ["Ga", 0.5, 0.3333, 0.1689], ["Ga", 0.6667, 0.6667, 0.1689], ["Ga", 0.8333, 1.0, 0.1689], ["Ga", 0.6667, 0.1667, 0.1689], ["Ga", 0.8333, 0.5, 0.1689], ["Ga", 0.0, 0.8333, 0.1689], ["Ga", 1.0, 0.3333, 0.1689], ["N", 0.0, 0.5, 0.1828], ["N", 0.1667, 0.8333, 0.1828], ["N", 0.0, 0.0, 0.1828], ["N", 0.1667, 0.3333, 0.1828], ["N", 0.3333, 0.6667, 0.1828], ["N", 0.3333, 0.1667, 0.1828], ["N", 0.5, 0.5, 0.1828], ["N", 0.6667, 0.8333, 0.1828], ["N", 0.5, 0.0, 0.1828], ["N", 0.6667, 0.3333, 0.1828], ["N", 0.8333, 0.6667, 0.1828], ["N", 0.8333, 0.1667, 0.1828], ["Ga", 0.0, 0.5, 0.2252], ["Ga", 0.1667, 0.8333, 0.2252], ["Ga", 0.0, 0.0, 0.2252], ["Ga", 0.1667, 0.3333, 0.2252], ["Ga", 0.3333, 0.6667, 0.2252], ["Ga", 0.3333, 0.1667, 0.2252], ["Ga", 0.5, 0.5, 0.2252], ["Ga", 0.6667, 0.8333, 0.2252], ["Ga", 0.5, 0.0, 0.2252], ["Ga", 0.6667, 0.3333, 0.2252], ["Ga", 0.8333, 0.6667, 0.2252], ["Ga", 0.8333, 0.1667, 0.2252], ["N", 0.1667, 0.6667, 0.2391], ["N", 0.3333, 1.0, 0.2391], ["N", 0.1667, 0.1667, 0.2391], ["N", 0.3333, 0.5, 0.2391], ["N", 0.5, 0.8333, 0.2391], ["N", 0.5, 0.3333, 0.2391], ["N", 0.6667, 0.6667, 0.2391], ["N", 0.8333, 1.0, 0.2391], ["N", 0.6667, 0.1667, 0.2391], ["N", 0.8333, 0.5, 0.2391], ["N", 0.0, 0.8333, 0.2391], ["N", 1.0, 0.3333, 0.2391], ["H", 0.3333, 1.0, 0.2612], ["H", 0.1667, 0.1667, 0.2612], ["H", 0.3333, 0.5, 0.2612], ["H", 0.5, 0.8333, 0.2612], ["H", 0.6667, 0.6667, 0.2612], ["H", 0.6667, 0.1667, 0.2612], ["H", 0.8333, 0.5, 0.2612], ["H", 0.0, 0.8333, 0.2612], ["H", 1.0, 0.3333, 0.2612], ["Si", 0.3691, 0.5509, 0.8117], ["Hf", 0.2544, 0.81, 0.7339], ["Hf", 0.5874, 0.9111, 0.8792], ["O", 0.5343, 0.5418, 0.9599], ["O", 0.4348, 0.7865, 0.9095], ["Hf", 0.3098, 0.9797, 0.6718], ["O", 0.2819, 0.2101, 0.8548], ["O", 0.7623, 0.3049, 0.8446], ["Hf", 0.1826, 0.1882, 0.6738], ["O", 0.2507, 0.4225, 0.9045], ["O", 0.1591, 0.0156, 0.6937], ["O", 0.9846, 0.4505, 0.8903], ["O", 0.6496, 0.9769, 0.6928], ["O", 0.4229, 0.2455, 0.901], ["O", 0.3884, 0.7515, 0.7174], ["O", 0.0507, 0.4962, 0.9575], ["O", 0.9367, 0.9887, 0.7615], ["O", 0.6173, 0.984, 0.7583], ["O", 0.5998, 0.2125, 0.7771], ["O", 0.173, 0.6575, 0.7615], ["O", 0.5832, 0.0973, 0.8955], ["Si", 0.3062, 0.7552, 0.8388], ["O", 0.5117, 0.5808, 0.7959], ["O", 0.685, 0.472, 0.8046], ["O", 0.5777, 0.6759, 0.6861], ["O", 0.0235, 0.9814, 0.9098], ["O", 0.1831, 0.0867, 0.7961], ["O", 0.4151, 0.8922, 0.8568], ["O", 0.413, 0.3189, 0.7909], ["O", 0.7757, 0.0752, 0.8641], ["O", 0.8933, 0.2621, 0.7867], ["Hf", 0.749, 0.4646, 0.7313], ["Si", 0.0324, 0.6817, 0.8198], ["O", 0.7964, 0.6809, 0.8913], ["Si", 0.7184, 0.7374, 0.6669], ["O", 0.9164, 0.2044, 0.9121], ["Hf", 0.2976, 0.8118, 0.9337], ["Hf", 0.0642, 0.463, 0.7725], ["O", 0.3505, 0.6222, 0.6517], ["Hf", 0.9817, 0.8516, 0.8767], ["O", 0.0182, 0.1857, 0.8329], ["Si", 0.8657, 0.4514, 0.6687], ["O", 0.7995, 0.6756, 0.6482], ["O", 0.2088, 0.3481, 0.6431], ["Hf", 0.5148, 0.1724, 0.9308], ["O", 0.9824, 0.5235, 0.8097], ["Hf", 0.4016, 0.1284, 0.7891], ["O", 0.9912, 0.663, 0.8559], ["O", 0.1661, 0.8501, 0.9612], ["O", 0.3298, 0.451, 0.8404], ["Hf", 0.8584, 0.0265, 0.938], ["O", 0.2729, 0.9619, 0.7629], ["O", 0.3865, 0.7012, 0.818], ["Hf", 0.3624, 0.0767, 0.8683], ["Hf", 0.0575, 0.9123, 0.7709], ["Hf", 0.164, 0.0104, 0.9413], ["O", 0.3632, 0.6969, 0.9605], ["Hf", 0.3773, 0.3858, 0.88], ["O", 0.8715, 0.4544, 0.7591], ["Hf", 0.7896, 0.2675, 0.8843], ["O", 0.5538, 0.5823, 0.9086], ["O", 0.1865, 0.7836, 0.6925], ["O", 0.7032, 0.3563, 0.9108], ["O", 0.6962, 0.893, 0.9133], ["O", 0.6205, 0.3343, 0.9609], ["Hf", 0.4806, 0.7905, 0.6816], ["Hf", 0.6814, 0.5091, 0.9347], ["Hf", 0.0828, 0.379, 0.9287], ["O", 0.8073, 0.1316, 0.9632], ["O", 0.6938, 0.8426, 0.9639], ["Hf", 0.8107, 0.0633, 0.7723], ["O", 0.4928, 0.4924, 0.644], ["O", 0.9959, 0.5392, 0.6473], ["O", 0.4369, 0.1093, 0.8288], ["O", 0.722, 0.3619, 0.6507], ["O", 0.7704, 0.9883, 0.8118], ["Si", 0.9675, 0.291, 0.7126], ["O", 0.2018, 0.7807, 0.8186], ["O", 0.2236, 0.4391, 0.7938], ["O", 0.6115, 0.7542, 0.8635], ["O", 0.015, 0.1941, 0.6936], ["O", 0.6481, 0.2808, 0.7164], ["O", 0.3194, 0.3841, 0.6891], ["O", 0.3345, 0.1619, 0.9596], ["O", 0.8269, 0.638, 0.9588], ["Si", 0.5611, 0.4705, 0.7859], ["O", 0.3256, 0.1523, 0.6494], ["Si", 0.0751, 0.6096, 0.8791], ["O", 0.4747, 0.9983, 0.9572], ["Hf", 0.7676, 0.348, 0.8027], ["O", 0.8139, 0.1506, 0.6458], ["O", 0.5689, 0.4918, 0.8612], ["Hf", 0.6137, 0.089, 0.7248], ["O", 0.316, 0.9909, 0.9148], ["O", 0.832, 0.1677, 0.7291], ["O", 0.1269, 0.8578, 0.6479], ["O", 0.9742, 0.7662, 0.8017], ["O", 0.8474, 0.8487, 0.6882], ["Hf", 0.8395, 0.0377, 0.6726], ["Hf", 0.5364, 0.7172, 0.9384], ["O", 0.1281, 0.7138, 0.9067], ["Si", 0.3541, 0.4735, 0.6594], ["O", 0.0097, 0.0561, 0.6472], ["Hf", 0.2072, 0.2523, 0.8185], ["O", 0.9108, 0.3632, 0.6903], ["O", 0.6961, 0.8499, 0.6461], ["O", 0.8618, 0.5659, 0.6931], ["O", 0.4146, 0.0051, 0.7096], ["O", 0.0847, 0.3905, 0.7345], ["O", 0.613, 0.4971, 0.7523], ["O", 0.2077, 0.6278, 0.8606], ["O", 0.4379, 0.9248, 0.6495], ["O", 0.1304, 0.287, 0.959], ["Hf", 0.0075, 0.7935, 0.689], ["O", 0.0334, 0.7985, 0.733], ["Si", 0.6445, 0.6395, 0.8772], ["Si", 0.8685, 0.0473, 0.8398], ["O", 0.9038, 0.9297, 0.8515], ["O", 0.9977, 0.9944, 0.9638], ["O", 0.174, 0.9327, 0.8634]]}, "definitions": "The barrier for holes is the channel's valence edge less the insulator's, and that for electrons is the insulator's conduction edge less the channel's. By our own rule, the glass's valence edge passes over one filled level for every 20 anions, which in oxides usually puts it 0.2 to 0.7 eV under the highest, and with nitrogen can put it further. Its conduction edge passes over up to as many empty levels that are spread over fewer than ten atoms.", "notes_on_the_results": {"known_limit": "Against 12 measured cases on GaN and SiC, ten of this method's conduction edges were within about 0.8 eV, as often high as low. MgO's was about 3 eV too low, and that of an oxide of Al and Ti 1.5 eV too high. So a change in the barrier for electrons between insulators was no better than predicting none. "}, "run_times": ["r²SCAN and HSE06 on the channel's crystal (4 atoms): 11 s on 16 vCPUs (Intel Xeon).", "melt, quench and vibrations of the glass with PET-MAD, 6 runs (102 atoms): 1,969 to 2,621 s each on 4 vCPUs (AMD EPYC).", "r²SCAN relaxation of the glass in the DFT code, 6 runs (102 atoms): 174 to 953 s each on 16 vCPUs (AMD EPYC, Intel Xeon).", "levels of the glass in the DFT code, once with HSE06 and twice with dielectric-dependent PBE0, 6 runs (102 atoms): 341 to 704 s each on 16 vCPUs (AMD EPYC, Intel Xeon).", "melt and quench of the insulator on the channel with PET-MAD, 10 runs (288 atoms): 689 to 1,713 s each on 16 vCPUs (AMD EPYC, Intel Xeon).", "r²SCAN relaxation of the stack in the DFT code, 10 runs (378 atoms): 384 to 1,219 s each on 16 vCPUs (AMD EPYC, Intel Xeon)."]}